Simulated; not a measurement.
{"formula": "La5Si4", "space_group": "P4_12_12", "property": "surface energy and work function", "of": {"face": "(1 0 0)", "termination": "Si, with La at 0.46 Å, La at 0.55 Å and 2 La at 1.63 Å beneath it as cut"}, "method": {"name": "r²SCAN on a slab", "program": "dft", "known_error": "In our r²SCAN tests on four faces of Fe and Ni, work functions were 0.25 to 1.0 eV too low, and Fe's mean surface energy matched measurement; other magnets' are untested."}, "notes": ["Those differ slightly, which adds to the error of any difference between the runs, and can by itself fail a check.", "The slab was started in the crystal's magnetic order, and no other was tried at the face.", "The surface stress is rough: in our test on one face of a metal, it went from 0.8 to 1.9 N/m with the mesh and the thickness.", "The cut isn't flat, but goes round some atoms.", "The cut breaks 17.3 La–Si (3.05 to 3.42 Å), 11.0 La–La (3.67 to 4.13 Å) and 1.6 Si–Si (2.44 Å) bonds per nm², for the two new faces together.", "The slab is bare and stoichiometric. A learned potential (PET-OMat) chose its cut and starting positions, from which r²SCAN relaxed it. A reconstruction may have been missed, and no other thickness was tried."], "caution": "The crystal's structure or ground state is in some doubt; see the notes after the results.", "values": {"surface_energy_J_per_m2": 1.03, "work_function_eV": 3.06, "tensile_surface_stress_averaged_over_directions_N_per_m": 0.7, "outer_atoms_move_out_from_slab_middle_A": {"Si": -0.41}}, "structure": {"cell": {"a": 8.048, "c": 15.755}, "sites": [["La", "4a", 0.1924, 0.1924, 0], ["La", "8b", 0.011, 0.6206, 0.697], ["La", "8b", 0.0225, 0.1261, 0.6255], ["Si", "8b", 0.0797, 0.2895, 0.809], ["Si", "8b", 0.1705, 0.8042, 0.9565]], "relaxed_in": "r²SCAN", "starting_structure": "a measured one from the Crystallography Open Database", "slab": {"atoms": 72, "thickness_A": 16.1, "surface_cell": {"a": 8.05, "b": 15.76, "gamma": 90.0}}}, "ground_state": {"method": "r²SCAN", "program": "dft", "energy_above_hull_meV_per_atom": 6, "magnetic_order": "ferromagnetic", "kind_of_order_is_decided_in_this_method": false}, "notes_on_the_results": {"notes": ["Another cut of this face gives 0.99 J/m².", "The remaining notes are on the crystal's structure and ground state.", "The magnetic order is undecided, since the lowest states are too close to rank with confidence. DFT often gives a metal weak moments that the real one lacks, so this one's may not be real."]}, "run_times": {"this_property": ["The learned potential PET-OMat, first guess at the structure, which DFT may not use (36 atoms): 10 s on 4 vCPUs (Intel Xeon).", "The learned potential PET-OMat, screening and relaxations of candidate slabs, 4 runs: from 74 s (at most 96 atoms, 1 face) to 3.4 min (at most 177 atoms, 7 faces) on 16 vCPUs (AMD EPYC), summing to 8.3 min.", "r²SCAN relaxation in a fixed cell, 3 runs (spin-polarised, cell with vacuum): from 12 s (36 atoms, 25 k-points, 6 steps) to 35 s (72 atoms, 12 k-points, 8 steps) on one H100 GPU, summing to 67 s.", "r²SCAN single point, 2 runs (spin-polarised): 21 s (72 atoms, 20 k-points, cell with vacuum) and 24 s (36 atoms, 240 k-points) on one H100 GPU.", "r²SCAN single point (36 atoms, 245 k-points, spin-polarised): 4.0 min on 16 vCPUs (AMD EPYC).", "r²SCAN single point, 2 runs (spin-polarised, cell with vacuum): 11 s (36 atoms, 49 k-points) and 27 s (72 atoms, 20 k-points) on one H100 GPU.", "r²SCAN single point, 4 runs (72 atoms, spin-polarised): from 6.7 min (140 k-points) to 14 min (28 k-points, cell with vacuum) on 32 vCPUs, summing to 40 min.", "r²SCAN single point (36 atoms, 252 k-points, spin-polarised): 7.7 min on 16 vCPUs (AMD EPYC).", "r²SCAN relaxation in a fixed cell, 3 runs (72 atoms, 15 k-points, spin-polarised, cell with vacuum): from 2.3 h (6 steps) to 4.1 h (5 steps) on 16 vCPUs (AMD EPYC), summing to 10 h.", "Together these used 190 vCPU-hours and 2.5 min of an H100.", "These runs were for 6 cuts of its faces together."]}}